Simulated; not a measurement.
{"formula": "V3Fe2Pt3", "space_group": "Immm", "property": "optical response and colour of a metal", "method": {"name": "r²SCAN", "program": "dft", "known_error": "In our tests on 21 metals, its reflectance near 633 nm missed the measured one by 4 percentage points in the median, but by 19 to 28 in copper, TiN and AuAl₂, and in an earlier test by 38 in VN."}, "notes": ["The spectrum is that of independent particles, without local fields or spin–orbit coupling. The free electrons' damping isn't calculated, but taken as 0.1 eV. The transitions between bands are smeared by 0.1 eV, and their lifetimes, which would smooth peaks and dips, are left out.", "A reflectance is a flat surface's at normal incidence, and the colour is that of its mirror reflection in daylight. They and ε are means over polarisations. The film is free-standing and has that mean ε, and the sunlight is AM1.5G. The sphere is far smaller than the wavelength, and a value for a range is a mean over photon energy. The dip is the lowest clear local minimum from 390 to 750 nm, and its place is only rough.", "These are the figures of the magnetic order that is given, and can change much with that order. The plasma energy and colour can be far off if the moments are false.", "The lowest plasmon is taken as the first energy at which ε₁ rises through zero with an ε₂ under 2, or under 5 if that zero is sharp. The strongest peak of energy loss can lie far higher. Over 8 eV ε₁ often grazes zero, so the plasmon can be many eV wide, and another zero could have counted. Its energy hasn't been tested against measurement.", "The remaining notes are on the crystal's structure and ground state.", "r²SCAN puts the magnetic metals Cr, Fe and Co too low in energy beside many of their compounds, so one that has been made can seem unstable, most of all where that element is among its competing phases.", "r²SCAN can give a metal moments that are too large, or that the real one lacks, and can choose the wrong order.", "r²SCAN's large moments on V made several metals' volumes over 5% too large in our tests."], "structure": {"cell": {"a": 3.816, "b": 3.932, "c": 14.858}, "sites": [["V", "2a", 0, 0, 0], ["V", "4j", 0.5, 0, 0.3631], ["Fe", "4i", 0, 0, 0.2496], ["Pt", "2c", 0.5, 0.5, 0], ["Pt", "4j", 0.5, 0, 0.1277]], "relaxed_in": "r²SCAN", "starting_structure": "a calculated one from the Alexandria database"}, "values": {"unscreened_plasma_energy_of_free_electrons_eV": 4.12, "least_unscreened_plasma_energy_over_polarisations_eV": 2.9, "polarisation_of_plasmon_and_onset": "along a", "lowest_plasmon_eV": 11.63, "interband_onset_eV": null, "reflectance_percent": {"450 nm": 60, "550 nm": 56, "633 nm": 56, "650 nm": 55}, "permittivity_at_633_nm": {"ε1": 6.5, "ε2": 29}, "dip_in_reflectance": {"wavelength_nm": 660, "reflectance_percent": 55}, "interband_ε2": {"0.5 eV": 68, "0.75 eV": 51, "1 eV": 35, "1.25 eV": 33, "1.5 eV": 28, "2 eV": 29, "3 eV": 24, "5 eV": 8.7}, "colour_CIELAB": {"L*": 80, "a*": 0, "b*": -3, "C*": 3}, "sunlight_absorbed_by_an_opaque_piece_percent": 40, "daylight_through_a_10_nm_film_percent": 15, "width_of_hyperbolic_range_eV": 0.0, "absorption_of_a_small_sphere_in_water_um2_per_um3": {"400 to 700 nm": 9.2, "700 to 1350 nm": 4.4}, "mean_interband_ε2_from_800_to_2500_nm": 41}, "ground_state": {"method": "r²SCAN", "program": "dft", "energy_above_hull_meV_per_atom": 77, "magnetic_order": "ferrimagnetic"}, "notes_on_the_results": {"notes": ["The free electrons' plasma energy is 4.12 eV (5.2 along a, 3.9 along b and 2.9 along c). The plasmon is given for light polarised along a, where the crystal conducts best. That polarisation's ε₁ first rises through zero at 1.70 eV, but with an ε₂ of 19 that is too damped to count as a plasmon. The lowest zero that is sharp, or has little loss, is the plasmon at 11.63 eV.", "For light polarised along a, the ε₂ of the transitions between bands is already over 1 at 0.3 eV, the lowest energy that is looked at, so no onset is given. A clear window, in which it stays under 1 just above the plasmon, is looked for only where the plasmon lies under 5 eV.", "At 633 nm, by axis, ε is 5.6 + 18i along a, 6.9 + 32i along b and 7.0 + 36i along c. Depending on the polarisation, it reflects 48% along a, 59% along b and 60% along c, a contrast of 12 points.", "The absorption of a small sphere of it in water has no strong, clear peak between 0.5 and 5 eV, but rises to 61 μm² per μm³ by 5 eV. The sphere's plasmon needs ε₁ near −3.5 and a small ε₂.", "From 0.82 eV to 1.70 eV, ε₁ is negative for one polarisation and positive for another, and that is the widest of several such stretches. But to count as hyperbolic it has to be larger in size than ε₂ in both, and no such range is 0.05 eV wide. Within that stretch it comes nearest at 1.37 eV, where ε is −9.0 + 26i along a, 9.4 + 27i along b and 9.9 + 36i along c."]}, "run_times": {"this_property": ["r²SCAN single point with independent-particle optics (8 atoms, 800 k-points, 400-point k-mesh for the optics, 141 bands, k·p interpolation between the k-points, spin-polarised): 69 s on 16 vCPUs (AMD EPYC)."]}}